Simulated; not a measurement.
{"formula": "Ti2PdZn5", "space_group": "I4/mmm", "property": "Bader charges", "method": {"name": "r²SCAN, with Bader's analysis of the density", "program": "our DFT code", "known_error": "In our tests on over 100 crystals, our DFT code's and VASP's mean charges of an element differed by 0.01 e in the median, and by about 0.3 e at most, in perchlorates, where our DFT code's match a calculation with all the electrons."}, "notes": ["Sites are numbered by element in the order of the structure's list, and are given only where an element's atoms differ by 0.05 e or more.", "A Bader charge is not an oxidation state: in a salt it's usually smaller, and in an alloy it also counts how the atoms share the space.", "Our own script averages the atoms' charges, and gives any maximum of the density on a bond between two like atoms of a non-metal or metalloid to those atoms.", "Electrons between the atoms, as in an electride, count as an atom's unless the density has a maximum there.", "The remaining notes are on the crystal's structure and ground state.", "r²SCAN can give a metal moments that are too large, or that the real one lacks, and can choose the wrong order."], "values": {"mean_charges_e": {"Ti": 0.97, "Pd": -0.67, "Zn": -0.25}, "charges_of_unlike_sites_e": {"Zn1": 0.22, "Zn2": -0.37}, "mean_basin_volumes_Å3": {"Ti": 12.2, "Pd": 17.9, "Zn": 14.9}}, "structure": {"cell": {"a": 3.901, "c": 15.353}, "sites": [["Ti", "4e", 0, 0, 0.2444], ["Pd", "2a", 0, 0, 0], ["Zn", "2b", 0, 0, 0.5], ["Zn", "8g", 0, 0.5, 0.12]], "relaxed_in": "r²SCAN", "starting_structure": "a calculated one from the Alexandria database"}, "ground_state": {"method": "r²SCAN", "program": "our DFT code", "energy_above_hull_meV_per_atom": 45, "magnetic_order": "antiferromagnetic"}, "run_times": {"this_property": ["Our DFT code, r²SCAN single point with Bader charges (16 atoms, 576 k-points, spin-polarised): 40 s on 16 vCPUs (AMD EPYC)."]}}